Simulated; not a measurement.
{"formula": "Ag2RhV2S6", "space_group": "P-1", "property": "magnetic ground state among collinear orders", "method": {"name": "r²SCAN", "program": "dft", "known_error": "On insulators without a U in our tests, it told rightly whether a magnet has a net moment or is an antiferromagnet in 124 of 135, missed measured ordered moments by 0.4 μB on average, and gave an order to 9 of 22 that really have none. Its competing phases and elements may have used any of our builds. Put on one zero, their energies agreed within 0.13 meV per atom in nine of ten, but about one magnetic run in fifty ended in another state."}, "notes": ["The moments are spins alone, and a site's is that within a sphere whose radius is about 0.4 of its atom's shortest bond.", "A label such as S1 counts that element's sites, in the structure's order."], "caution": "Some of these results are doubtful; see the notes after them.", "values": {"magnetic_order": "antiferromagnetic", "kind_of_order_is_decided_in_this_method": true, "net_moment_μB_per_formula_unit": 0.0, "site_moments_μB": {"V": [1.36, -1.36], "S1": [0.08, -0.08], "S3": [0.05, -0.05]}, "list_of_orders": [{"order": "parallel spins", "energy_meV_per_magnetic_atom": 0}, {"order": "spins opposed in none of the V–V pairs at 2.93 Å, none at 3.70 Å and all at 7.43 Å", "energy_meV_per_magnetic_atom": 0.2}, {"order": "spins opposed in none of the V–V pairs at 2.93 Å, all at 3.70 Å and none at 7.43 Å", "energy_meV_per_magnetic_atom": 5.9}, {"order": "spins opposed in none of the V–V pairs at 2.93 Å, all at 3.70 Å and all at 7.43 Å", "energy_meV_per_magnetic_atom": 6.6}, {"order": "the ground state's order (spins opposed in none of the V–V pairs at 2.93 Å, half at 3.70 Å and all at 7.43 Å)", "energy_meV_per_magnetic_atom": 12.7}, {"order": "spins opposed in all of the V–V pairs at 2.93 Å, none at 3.70 Å and none at 7.43 Å", "energy_meV_per_magnetic_atom": 159}]}, "structure": {"cell": {"a": 5.783, "b": 5.862, "c": 7.416, "alpha": 77.59, "beta": 86.8, "gamma": 63.38}, "sites": [["Ag", "2i", 0.3134, 0.844, 0.5082], ["Rh", "1a", 0, 0, 0], ["V", "2i", 0.2836, 0.3341, 0.9956], ["S", "2i", 0.0298, 0.6026, 0.2047], ["S", "2i", 0.3247, 0.7204, 0.8338], ["S", "2i", 0.3578, 0.9326, 0.1849]], "relaxed_in": "r²SCAN", "starting_structure": "a calculated one from the Alexandria database"}, "ground_state": {"method": "r²SCAN", "program": "dft", "energy_above_hull_meV_per_atom": 21}, "notes_on_the_results": {"notes": ["By their coarse meshes of k-points, the list's energies can be several meV off.", "The crystal's relaxation began in space group C2/m with 11 atoms in the primitive cell, and didn't keep that symmetry.", "Spins are parallel out to 3.57 Å, and opposed in all of the V–V pairs at 3.81 Å. The spins form (111) layers 1.0 to 3.4 Å apart, two up and two down.", "This is the lowest state found from 21 collinear starts. The list's distances and energies, per V, are from rougher runs with fewer k-points, on one structure from earlier in the search, far from the final one. With the two compared states relaxed and with the full k-points, this state lies 96 meV per V below parallel spins. The list leaves out further states, from +163 up. In the list, the states at 0, +5.9, +6.6 and +159 are metals.", "This order ends lower than in the list, after a relaxation that strains the crystal by up to 4.3% and shifts atoms by up to 0.15 Å.", "Without a U, the gap in r²SCAN of a compound with moments on an open d shell can be several times too narrow."]}}